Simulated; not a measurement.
{"formula": "Nb14SnSb", "space_group": "Cmmm", "property": "Mössbauer parameters", "of": {"nucleus": "119Sn"}, "method": {"name": "r²SCAN", "program": "dft", "known_error": "In our tests its isomer shifts missed 27 measured ones by 0.12 mm/s on average, and its splittings were typically a quarter off, and too large for tin(II)."}, "notes": ["The parameters are for atoms at rest. Velocities are for the γ ray of 23.87 keV. The splitting has the sign of eQVzz, for the excited level's tabulated quadrupole moment Q of −132 mb (Stone, IAEA, INDC(NDS)-0833, 2021).", "The isomer shift is against CaSnO₃ or SnO₂, from the density at the nucleus by a straight line that is fitted to the measured shifts of 27 sites. How well it ranks similar crystals hasn't been tested.", "Spin–orbit coupling is left out, which can move the gradients at and beside Sn and Sb. In our tests it moved some heavy elements' by next to nothing, and Bi's in Bi₂Se₃ by over half."], "structure": {"cell": {"a": 6.919, "b": 9.181, "c": 9.258}, "sites": [["Nb", "2a", 0, 0, 0], ["Nb", "2b", 0.5, 0, 0], ["Nb", "4e", 0.25, 0.25, 0], ["Nb", "4f", 0.25, 0.25, 0.5], ["Nb", "8n", 0, 0.2503, 0.2567], ["Nb", "8o", 0.249, 0, 0.2416], ["Sn", "2c", 0.5, 0, 0.5], ["Sb", "2d", 0, 0, 0.5]], "relaxed_in": "r²SCAN", "starting_structure": "a calculated one from the Alexandria database"}, "values": {"sites": {"Sn": {"isomer_shift_mm_per_s": 1.51, "quadrupole_splitting_mm_per_s": 0.45, "Vzz_1e21_V_per_m2": -4.92, "asymmetry": 0.77, "Vzz_axis": "along b"}}}, "ground_state": {"method": "r²SCAN", "program": "dft", "energy_above_hull_meV_per_atom": 58, "magnetic_order": "none"}, "notes_on_the_results": {"notes": ["By Löwdin's projections, Sn's valence shell holds 1.21 s and 2.98 p electrons, of which the p orbital along the axis of Vzz holds 1.03 electrons, and the two across it 0.97 each on average. These counts move charge from anions to cations, so they compare only between sites with like neighbours, and to about 0.03 electron. In our tests an imbalance of under 0.2 electron followed the gradient poorly. In a few test crystals an s electron was worth about +3.6 mm/s of shift, and a p electron −0.4."]}, "run_times": {"this_property": ["r²SCAN single point with electric field gradients, 2 runs (16 atoms): 14 s (648 k-points) and 19 s (294 k-points) on 16 vCPUs.", "r²SCAN single point (16 atoms, 768 k-points): 84 s on 16 vCPUs (Intel Xeon).", "Together these used 31 vCPU-minutes."]}}